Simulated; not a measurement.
{"formula": "La3CuGeSe7", "space_group": "P6_3", "property": "point defect", "of": {"defect": "N on Se's site", "site": ["Se", "6c", 0.1006, 0.5797, 0.2644]}, "method": {"name": "DD-RSH-CAM supercell at one k-point, with the atoms held where r²SCAN+rVV10 left them after a search in PBEsol, and corrected for its size", "program": "VASP 6.6.1, with our DFT code for the band gap and the permittivities, and pydefect 0.10.1 for the correction", "known_error": "Four deep acceptors' levels were 0.4 to 1.2 eV deeper than measured."}, "notes": ["Only the nearest neighbours are listed, so longer bonds may be left out.", "The remaining notes are on the crystal's structure and ground state.", "r²SCAN+rVV10 puts Cu's and Ag's filled d levels too high, so such a compound's gap is typically 0.6 to 1.1 eV too narrow, and can close."], "caution": "Some of these results are doubtful; see the notes after them.", "values": {"host_band_gap_eV": 2.45, "stable_charges": [1, 0, -1], "transition_levels": [{"charges": "+1/0", "above_valence_band_eV": 0.57, "below_conduction_band_eV": 1.88}, {"charges": "0/-1", "above_valence_band_eV": 0.79, "below_conduction_band_eV": 1.65}]}, "structure": {"cell": {"a": 10.718, "c": 6.154}, "sites": [["La", "6c", 0.1306, 0.3562, 0], ["Cu", "2a", 0, 0, 0.0274], ["Ge", "2b", "1/3", "2/3", 0.4147], ["Se", "2b", "1/3", "2/3", 0.7924], ["Se", "6c", 0.0926, 0.2524, 0.5165], ["Se", "6c", 0.1006, 0.5797, 0.2644]], "relaxed_in": "r²SCAN+rVV10", "starting_structure": "a measured one from the Crystallography Open Database"}, "ground_state": {"method": "r²SCAN+rVV10", "program": "our DFT code", "energy_above_hull_meV_per_atom": 0, "magnetic_order": "none"}, "notes_on_the_results": {"notes": ["Charges from +1 to −1 were calculated, in a supercell of 48 atoms whose images lie 10.7 Å apart. There, at one mean-value k-point, away from Γ, VASP relaxed twelve defect structures with PBEsol, and then, with r²SCAN+rVV10, the best at each charge that the defect held. A relaxation stops, often at its first step in the second functional, once it is predicted to gain under 4 meV more in the first or 8 meV in the second, and that gain is counted. One that runs out of steps may have up to 50 meV left. The size correction (after Kumagai and Oba) uses a static permittivity of 15.0 to 16.9 by axis. Of three sites it is on the one that is lowest at a charge of −1, by 0.16 and 0.55 eV in PBEsol. Its other charges were started only there, and on another site its levels may differ.", "VASP then ran DD-RSH-CAM on four of the defect's structures and on the perfect cell, with the atoms held. Those are the states that were stable in r²SCAN or might become so, and the hybrid hasn't tested any other charge. The valence-band top is the perfect cell's highest level, moved by r²SCAN's step from its k-point to the true top, and the gap of 2.4 eV is DD-RSH-CAM's by our DFT code. DD-RSH-CAM's share of exact exchange falls from 100% at short range to 12% at long range, which is the inverse of the crystal's electronic permittivity, and is half way between at 0.4 Å. In our tests DD-RSH-CAM gives Cu₂O its measured gap, but makes those of CuCl, CuBr and CuI 0.5 to 0.8 eV too wide.", "As the Fermi level rises through the gap, the defect's charge goes from +1 to 0, then −1. (+1/0) lies 0.57 eV above the valence-band top and 1.88 eV below the conduction-band bottom. (0/−1) lies 0.79 eV above the valence-band top and 1.65 eV below the conduction-band bottom.", "Counting from the valence-band top, the study from r²SCAN+rVV10's energies, in HSE06's gap of 2.1 eV, has (+1/0) unsettled at 0.19 eV; (0/−1) at 0.41 eV. That puts (0/−1) 1.73 eV below HSE06's conduction-band bottom. That study's energy at a charge of 0 isn't plain r²SCAN's, whose self-interaction tends to spread a carrier. The trapped hole's energy is taken from its orbital, as calculated in the same structure without that carrier.", "At a charge of −1, it has 1 Ge at 1.82 Å and 2 La at 2.40 to 2.45 Å, where Se had 1 Ge at 2.37 Å and 3 La at 3.04 to 3.23 Å (of which 1 La is now 3.89 Å away), and lies 0.7 Å off the site. At a charge of 0, with one unpaired electron and 85% of the atoms' spin on one Cu, it has 1 Ge at 1.83 Å and 2 La at 2.40 Å, where Se had 1 Ge at 2.37 Å and 3 La at 3.04 to 3.23 Å (of which 1 La is now 3.84 Å away), and lies 0.7 Å off the site. At a charge of +1, it has 1 Ge at 1.93 Å, 1 Se at 1.97 Å and 2 La at 2.61 to 2.65 Å, where Se had 1 Ge at 2.37 Å and 3 La at 3.04 to 3.23 Å (of which 1 La is now 4.56 Å away), and lies 1.5 Å off the site.", "With self-interaction taken out, the study in r²SCAN traps a hole 0.41 eV from the valence-band top, at a charge of 0. Methods can differ by half an eV or more on such a carrier, even on one structure.", "Much of the conduction-band bottom lies on La, whose 4f levels r²SCAN+rVV10 misplaces, so the defect's levels are less sure than usual.", "The charge 0 is stable by only 0.11 eV, which is within this method's error, so it may not be stable at all."]}, "run_times": {"this_property": ["Our DFT code, r²SCAN DFPT permittivity and Born charges with their ground state (24 atoms, 45 k-points, further k-points of its own for the field's response): 56 s on 16 vCPUs (AMD EPYC).", "Our DFT code, RPA@r²SCAN dielectric matrix at one q-point with its ground state (24 atoms, 2 k-points, 2,554 empty bands, 100 eV screening cutoff): 6.0 min on 16 vCPUs (Intel Xeon).", "Our DFT code, DD-RSH-CAM single point (24 atoms, 36 k-points): 4.4 min on 32 vCPUs (AMD EPYC).", "Our DFT code, DD-RSH-CAM's screened stand-in single point with band energies (24 atoms, 36 k-points, bands at 4 k-points): 7.6 min on 32 vCPUs (AMD EPYC).", "Our DFT code, r²SCAN single point (24 atoms, 36 k-points): 44 s on 4 vCPUs (AMD EPYC).", "Our DFT code, r²SCAN single point (24 atoms, 96 k-points): 24 s on 16 vCPUs (AMD EPYC).", "Our DFT code, r²SCAN single point with band energies, 2 runs (24 atoms, 36 k-points): 26 s (bands at 18 k-points) and 40 s (bands at 38 k-points) on 16 vCPUs (AMD EPYC).", "Our DFT code, HSE06 single point with band energies (24 atoms, 36 k-points, bands at 4 k-points): 9.7 min on 32 vCPUs (AMD EPYC).", "Our DFT code, r²SCAN single point with band energies (24 atoms, 45 k-points, bands at 4 k-points): 46 s on 4 vCPUs (AMD EPYC).", "Our DFT code, r²SCAN DFPT Γ-point phonons, permittivity and Born charges with their ground state (24 atoms, 45 k-points, further k-points of its own for the field's response): 3.2 min on 16 vCPUs (AMD EPYC).", "pydefect, finite-size charge corrections, 19 runs: 2 to 3 s each on 4 vCPUs, summing to 43 s.", "Its runs, timed or not, include those on the perfect crystal, and the semilocal search for the defect's structures."]}}